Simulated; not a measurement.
{"material": "amorphous SiO₂/largely crystalline HfO₂ with an oxide layer of 50% B and 50% P", "family": "dipole layers between amorphous silica and largely crystalline hafnia", "design": {"dopant": "P", "codopant": "B", "share": 50}, "added_cations_1e14_per_cm2": {"B": 3.63, "P": 3.63}, "method": "Learned potentials made this structure. NEP89 quenched the two films, and PET-MAD relaxed them, and then, with every mass set to 25 u, melted the middle of the stack at 5000 K, held it at 3200 K for 4.5 ps, cooled it to 1400 K in 9 ps and then to 100 K, and relaxed it. r²SCAN at 500 eV (PAW, Γ point, dipole correction) then relaxed it for up to 12 steps, towards 0.12 eV/Å. Atoms tagged 0 stayed where the potentials put them, and those tagged 2 moved as one body. The undoped stacks' and crystalline oxides' values were calculated beforehand in the DFT code, with the same PAW files. A threshold shift is the vacuum step of a blank, which is the same stack with a layer of HfO₂, less this stack's. In trials with P alone, no chain of bonds joined the silica to the hafnia in 3 of 16 cells. The shift of such a cell is that of two separate faces with the oxide between them, and not of a bonded gate stack.", "check_against_measurements": "This method missed its check: for six elements, differences between mean shifts were 0.32 V off, where 0.25 was allowed and predicting no change gives 0.44. That supports a large change's direction, and not its size. The other quantities are unchecked. No measured shift was compared for B. No measured shift was compared for P.", "limits": "There is no silicon channel, gate metal or fixed charge, and the layer was put at the interface by hand. The potentials have no explicit long-range electrostatics. PET-MAD's energies favour large dipoles more than r²SCAN's do, so it probably exaggerates differences between layers. The slab's free faces can set its gap. The melt's height is fixed by an assumed volume for each oxide, which the added thickness mostly repeats.", "note": "This is one small glass. Its step scatters from glass to glass by 0.6 to 1.2 V, depending on the layer, so only the mean of many is a prediction. A state's shares are as the DFT code divides it among the atoms, and another division would give other shares.", "zero_of_the_shifts": "The blank only adds HfO₂ to HfO₂, which should shift nothing, yet its vacuum step lies 0.26 ± 0.05 V from that of the stack with no layer, for an unknown cause. So the zero of these shifts is unsure by about that much, and those from the blank were mostly more negative than the measured ones.", "threshold_shift_of_all_cells_V": {"mean": -0.343, "standard_error": 0.113, "cells": 126, "mean_from_the_stack_with_no_layer": -0.078}, "r2SCAN": {"vacuum_step_hafnia_less_silica_eV": -2.399, "slab_gap_eV": 1.685, "highest_filled_state_shares": {"O": 0.93, "Si": 0.07, "Hf": 0.0, "B": 0.0, "P": 0.0}, "lowest_empty_state_shares": {"O": 0.41, "Si": 0.0, "Hf": 0.58, "B": 0.0, "P": 0.0}, "threshold_shift_V": 1.392, "largest_force_left_eV_per_angstrom": 0.101, "dopants": {"B": {"effective_coordination_number": 2.87, "oxygen_bond_angstrom": 1.372, "share_of_its_oxygens_on_Si": 0.0, "share_of_its_oxygens_on_Hf": 0.67}, "P": {"effective_coordination_number": 3.97, "oxygen_bond_angstrom": 1.539, "share_of_its_oxygens_on_Si": 0.31, "share_of_its_oxygens_on_Hf": 0.62}}, "Si_O_Si_bridges": 45, "oxygens_on_one_Si": 6, "O_O_bonds": 0}, "structure_from_the_learned_potentials": {"cell_angstrom": [10.5, 10.5, 30.0], "elements": "O Si O Si O O O O O O Si O Si O O O O Si O Si O O O Si O O Si O O O O Si Si Si O O Si O Si O O O O O O O Si Si Si O Si O Si Si O Si O O O O Si O Si Si O O O O O O Si O O Hf O O Hf Hf Hf Hf O Hf O O Hf O Hf Hf Hf Hf O Hf O O O Hf O O Hf Hf O O O O O O O O O O O Hf Hf O O O O O Hf O Hf Hf O Hf Hf O O O Hf O O O O O O O Hf O O O O O O O B O B O O P P O O O O O O O P P B O O O O B O O", "tags": "011100111010010010100100011001100000111000110001110100000111101111111011211212222112122221111221122112222122121211212221211211122221121111121211111111111111111111111111", "positions_angstrom": [[3.092, 1.121, 7.863], [0.137, 8.472, 11.922], [5.569, 5.846, 9.837], [5.706, 9.06, 11.087], [2.183, 6.984, 6.071], [3.866, 6.94, 8.112], [1.575, 2.164, 9.907], [10.264, 7.929, 10.448], [2.767, 0.804, 11.793], [9.058, 6.115, 8.781], [2.68, 9.823, 11.068], [5.565, 9.463, 7.704], [1.804, 0.98, 8.828], [0.006, 5.423, 10.694], [3.583, 2.873, 6.048], [0.832, 9.074, 6.71], [9.118, 1.108, 10.212], [8.568, 6.41, 7.27], [1.946, 10.087, 9.651], [7.041, 9.083, 8.266], [3.903, 4.361, 8.346], [10.444, 7.406, 13.141], [1.005, 6.893, 8.383], [4.42, 4.039, 6.831], [9.868, 6.897, 6.381], [5.932, 7.634, 11.844], [6.556, 1.425, 11.862], [9.535, 0.22, 5.702], [8.294, 2.97, 8.331], [0.232, 1.528, 12.209], [4.127, 9.184, 10.78], [8.001, 0.454, 6.234], [0.483, 0.132, 6.436], [3.167, 1.306, 6.257], [6.786, 10.088, 5.497], [8.024, 4.979, 6.648], [2.261, 3.99, 13.575], [7.903, 6.028, 11.246], [9.139, 4.99, 11.459], [7.524, 7.674, 7.512], [7.779, 2.079, 6.056], [0.487, 0.898, 7.883], [6.8, 9.03, 9.869], [9.492, 4.962, 13.061], [7.997, 10.326, 7.764], [5.934, 3.531, 7.038], [3.774, 6.914, 6.468], [8.221, 2.426, 9.843], [1.631, 1.949, 11.508], [1.7, 8.912, 11.976], [7.532, 3.424, 6.98], [3.867, 4.283, 13.532], [3.947, 5.738, 9.219], [5.308, 9.598, 6.107], [4.627, 8.132, 5.756], [0.841, 7.464, 6.859], [4.285, 0.281, 5.69], [6.709, 1.994, 10.347], [5.986, 10.42, 11.965], [9.603, 9.711, 12.142], [9.377, 0.768, 11.794], [4.343, 5.45, 6.003], [10.427, 6.584, 9.554], [6.29, 6.163, 11.224], [8.686, 3.56, 10.902], [1.456, 5.318, 13.974], [1.946, 3.375, 12.16], [2.968, 5.84, 10.436], [8.034, 1.352, 12.566], [1.712, 0.873, 5.625], [10.453, 5.979, 13.885], [5.885, 4.986, 12.353], [3.853, 3.134, 22.497], [6.962, 4.602, 18.73], [2.804, 4.941, 20.926], [9.054, 8.38, 24.451], [5.644, 2.997, 16.48], [10.351, 3.129, 24.079], [2.439, 8.381, 22.978], [5.103, 3.129, 24.081], [6.574, 10.129, 22.689], [9.271, 2.397, 17.344], [0.492, 7.153, 19.721], [9.103, 6.628, 22.494], [9.368, 10.321, 20.369], [9.054, 1.382, 24.451], [10.35, 6.628, 24.079], [10.352, 10.128, 24.08], [7.688, 1.379, 22.976], [1.476, 4.705, 19.326], [5.139, 8.239, 20.94], [4.395, 3.207, 20.318], [2.611, 2.862, 19.486], [9.103, 10.128, 22.494], [3.805, 8.382, 24.455], [3.938, 5.916, 17.014], [5.508, 2.497, 12.614], [3.804, 4.886, 24.455], [2.438, 4.882, 22.98], [4.081, 6.658, 20.408], [4.272, 7.444, 15.789], [0.995, 4.88, 24.502], [3.804, 1.382, 24.454], [9.054, 4.881, 24.452], [1.326, 6.631, 22.69], [3.304, 3.932, 16.571], [9.104, 3.13, 22.493], [6.247, 8.378, 24.499], [5.461, 3.02, 18.52], [6.576, 3.129, 22.69], [9.783, 0.713, 18.506], [5.102, 10.128, 24.08], [1.422, 1.141, 19.053], [0.362, 1.404, 20.794], [6.246, 1.379, 24.502], [4.037, 1.743, 15.873], [1.325, 3.13, 22.692], [1.325, 10.131, 22.691], [7.689, 4.879, 22.976], [9.102, 1.189, 15.722], [2.438, 1.381, 22.98], [9.125, 6.588, 20.315], [5.696, 5.118, 17.101], [7.688, 8.38, 22.976], [4.722, 10.117, 20.403], [2.991, 5.964, 18.715], [5.176, 1.474, 20.837], [3.853, 10.131, 22.496], [5.102, 6.629, 24.08], [6.574, 6.629, 22.689], [3.854, 6.632, 22.495], [8.204, 3.038, 19.017], [8.171, 1.333, 20.909], [0.996, 8.38, 24.503], [0.264, 3.086, 18.741], [3.132, 0.144, 19.396], [9.498, 2.997, 20.492], [5.374, 5.026, 20.101], [10.458, 4.847, 20.609], [0.996, 1.379, 24.503], [7.251, 7.011, 18.882], [6.246, 4.878, 24.501], [8.53, 8.467, 20.735], [7.931, 4.951, 20.678], [6.388, 10.241, 15.098], [7.517, 3.269, 16.808], [1.238, 8.264, 20.05], [6.584, 1.072, 15.564], [2.033, 2.832, 14.733], [2.748, 2.526, 16.091], [6.239, 8.04, 18.336], [9.948, 6.207, 15.456], [9.014, 5.535, 17.826], [6.23, 9.453, 18.912], [0.728, 9.512, 19.785], [6.382, 8.172, 16.764], [1.777, 1.801, 16.993], [5.297, 9.462, 15.107], [10.104, 5.297, 16.748], [5.343, 3.907, 13.27], [8.001, 0.646, 15.32], [2.444, 8.109, 20.721], [7.68, 9.907, 14.763], [5.999, 3.887, 14.612], [0.965, 5.57, 17.388], [5.279, 8.321, 15.865], [4.832, 7.386, 18.454], [10.091, 3.872, 16.192]]}, "structure_after_r2SCAN": {"cell_angstrom": [10.5, 10.5, 30.0], "elements": "O Si O Si O O O O O O Si O Si O O O O Si O Si O O O Si O O Si O O O O Si Si Si O O Si O Si O O O O O O O Si Si Si O Si O Si Si O Si O O O O Si O Si Si O O O O O O Si O O Hf O O Hf Hf Hf Hf O Hf O O Hf O Hf Hf Hf Hf O Hf O O O Hf O O Hf Hf O O O O O O O O O O O Hf Hf O O O O O Hf O Hf Hf O Hf Hf O O O Hf O O O O O O O Hf O O O O O O O B O B O O P P O O O O O O O P P B O O O O B O O", "tags": "011100111010010010100100011001100000111000110001110100000111101111111011211212222112122221111221122112222122121211212221211211122221121111121211111111111111111111111111", "positions_angstrom": [[3.092, 1.121, 7.863], [0.231, 8.452, 11.893], [5.648, 5.868, 9.726], [5.758, 9.015, 11.079], [2.183, 6.984, 6.071], [3.866, 6.94, 8.112], [1.606, 2.157, 9.907], [10.279, 7.894, 10.456], [2.82, 0.749, 11.776], [9.058, 6.115, 8.781], [2.743, 9.785, 11.02], [5.565, 9.463, 7.704], [1.804, 0.98, 8.828], [0.048, 5.369, 10.645], [3.583, 2.873, 6.048], [0.832, 9.074, 6.71], [9.223, 1.129, 10.194], [8.568, 6.41, 7.27], [1.968, 10.079, 9.634], [7.041, 9.083, 8.266], [3.903, 4.361, 8.346], [10.553, 7.393, 13.122], [1.005, 6.893, 8.383], [4.42, 4.039, 6.831], [9.868, 6.897, 6.381], [5.981, 7.58, 11.809], [6.639, 1.347, 11.842], [9.535, 0.22, 5.702], [8.294, 2.97, 8.331], [0.312, 1.604, 12.216], [4.198, 9.178, 10.73], [8.001, 0.454, 6.234], [0.483, 0.132, 6.436], [3.167, 1.306, 6.257], [6.786, 10.088, 5.497], [8.024, 4.979, 6.648], [2.514, 3.998, 13.486], [7.988, 6.048, 11.233], [9.189, 4.974, 11.439], [7.524, 7.674, 7.512], [7.779, 2.079, 6.056], [0.487, 0.898, 7.883], [6.85, 9.023, 9.867], [9.616, 4.943, 13.031], [7.997, 10.326, 7.764], [5.934, 3.531, 7.038], [3.774, 6.914, 6.468], [8.266, 2.408, 9.834], [1.731, 1.932, 11.499], [1.8, 8.841, 11.925], [7.532, 3.424, 6.98], [4.112, 4.33, 13.536], [3.947, 5.738, 9.219], [5.308, 9.598, 6.107], [4.627, 8.132, 5.756], [0.841, 7.464, 6.859], [4.285, 0.281, 5.69], [6.776, 1.898, 10.325], [6.068, 10.35, 11.991], [9.761, 9.74, 12.117], [9.493, 0.787, 11.77], [4.343, 5.45, 6.003], [10.437, 6.562, 9.543], [6.367, 6.146, 11.114], [8.675, 3.55, 10.913], [1.649, 5.294, 13.846], [2.203, 3.329, 12.106], [3.069, 5.842, 10.484], [8.123, 1.308, 12.545], [1.712, 0.873, 5.625], [10.64, 5.941, 13.795], [6.02, 4.862, 12.141], [4.56, 3.019, 22.297], [7.553, 4.504, 18.509], [3.465, 4.818, 20.724], [9.76, 8.265, 24.252], [6.166, 2.911, 16.285], [11.057, 3.014, 23.88], [3.146, 8.267, 22.779], [5.809, 3.015, 23.881], [7.281, 10.015, 22.49], [9.8, 2.273, 17.165], [1.146, 7.03, 19.55], [9.81, 6.514, 22.294], [9.998, 10.2, 20.161], [9.76, 1.267, 24.252], [11.057, 6.514, 23.88], [11.058, 10.014, 23.881], [8.394, 1.265, 22.776], [2.089, 4.586, 19.142], [5.794, 8.133, 20.722], [5.01, 3.086, 20.106], [3.192, 2.729, 19.344], [9.809, 10.014, 22.294], [4.511, 8.268, 24.255], [4.475, 5.819, 16.817], [5.606, 2.426, 12.608], [4.511, 4.771, 24.256], [3.145, 4.768, 22.78], [4.731, 6.548, 20.198], [4.782, 7.324, 15.574], [1.701, 4.765, 24.302], [4.511, 1.268, 24.254], [9.761, 4.766, 24.252], [2.032, 6.517, 22.491], [3.777, 3.842, 16.477], [9.811, 3.015, 22.293], [6.954, 8.264, 24.3], [6.01, 2.898, 18.311], [7.282, 3.014, 22.491], [10.375, 0.601, 18.312], [5.808, 10.014, 23.881], [2.038, 1.018, 18.864], [0.971, 1.293, 20.588], [6.953, 1.264, 24.302], [4.522, 1.741, 15.552], [2.032, 3.015, 22.492], [2.032, 10.017, 22.492], [8.395, 4.765, 22.776], [9.557, 1.057, 15.562], [3.144, 1.266, 22.78], [9.77, 6.462, 20.098], [6.221, 5.027, 16.948], [8.394, 8.265, 22.777], [5.358, 10.01, 20.185], [3.575, 5.866, 18.532], [5.815, 1.365, 20.626], [4.56, 10.016, 22.296], [5.808, 6.514, 23.88], [7.281, 6.514, 22.489], [4.56, 6.518, 22.296], [8.747, 2.891, 18.826], [8.812, 1.21, 20.716], [1.703, 8.265, 24.304], [0.837, 2.984, 18.547], [3.757, 0.034, 19.208], [10.094, 2.893, 20.271], [6.008, 4.91, 19.908], [11.1, 4.733, 20.436], [1.703, 1.264, 24.304], [7.807, 6.937, 18.638], [6.953, 4.764, 24.302], [9.17, 8.336, 20.543], [8.586, 4.831, 20.482], [6.809, 10.175, 14.961], [8.04, 3.202, 16.62], [1.886, 8.15, 19.865], [7.046, 1.002, 15.435], [2.372, 2.838, 14.665], [3.234, 2.47, 15.907], [6.797, 7.952, 18.089], [10.272, 6.144, 15.418], [9.582, 5.4, 17.791], [6.814, 9.376, 18.645], [1.357, 9.39, 19.595], [6.9, 8.056, 16.518], [2.356, 1.663, 16.837], [5.705, 9.424, 15.005], [10.608, 5.205, 16.633], [5.546, 3.877, 13.168], [8.443, 0.536, 15.164], [3.097, 8.011, 20.526], [8.088, 9.813, 14.607], [6.323, 3.914, 14.452], [1.488, 5.489, 17.213], [5.759, 8.229, 15.672], [5.38, 7.322, 18.245], [10.578, 3.793, 16.058]]}, "run_times": ["melt and quench of 2 cells with the learned potential PET-MAD, 64 runs (168 atoms): 2,124 to 6,098 s each on 4 vCPUs (AMD EPYC, Intel Xeon).", "r²SCAN relaxation, 128 runs (168 atoms): 118 to 1,279 s each on 16 vCPUs (AMD EPYC, Intel Xeon).", "HSE06 single point, 4 runs (168 atoms): 417 to 1,063 s each on 16 vCPUs (AMD EPYC, Intel Xeon)."]}